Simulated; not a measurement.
{"formula": "BaLa2FeS5", "space_group": "I4/mcm", "property": "phonon spectrum", "method": {"name": "harmonic phonons by finite displacements in r²SCAN", "program": "The DFT code for the forces and phonopy 4.13 for the interpolation, with our own scripts for the force constants and sums", "known_error": "Our tests against measurement had no spectrum whose electrons changed their state."}, "notes": ["Wavevectors q are in the reciprocal axes of the conventional cell.", "The remaining notes are on the crystal's structure and ground state.", "r²SCAN can choose the wrong magnetic order, or give one to a crystal that really has none."], "caution": "Some of these results are doubtful; see the notes after them.", "values": {"has_imaginary_modes": null, "highest_frequency_cm-1": null, "mean_frequency_cm-1": null, "zero_point_energy_meV_per_atom": null, "vibrational_entropy_J_per_K_mol_atoms": null, "isochoric_heat_capacity_J_per_K_mol_atoms": null}, "structure": {"cell": {"a": 8.013, "c": 13.512}, "sites": [["Ba", "4a", 0, 0, 0.25], ["La", "8h", 0.1625, 0.6625, 0], ["Fe", "4b", 0, 0.5, 0.25], ["S", "4c", 0, 0, 0], ["S", "16l", 0.1487, 0.6487, 0.3624]], "relaxed_in": "r²SCAN", "starting_structure": "a calculated one from the Materials Project"}, "ground_state": {"method": "r²SCAN", "program": "dft", "energy_above_hull_meV_per_atom": 1, "magnetic_order": "antiferromagnetic"}, "notes_on_the_results": {"notes": ["The spectrum isn't settled, since shifts of the atoms by about 0.003 Å changed the energy or the moments by more than harmonic forces allow.", "So the following numbers, which the forces give all the same, don't count as values. They may be far off, and show neither that the crystal is stable nor that it would distort. They were found by frozen waves at 5 distinct wavevectors, interpolated by phonopy from a superlattice that is at least 16 Å across. Its magnetic state has less symmetry than its space group, as has any distortion that comes with it, which can split modes, and where it makes two kinds of one named point, the softer is listed. The lowest mode is 1090i cm⁻¹ at Γ.", "At Γ the optical modes are at 1090i, 64, 65, 68, 75 (×2), 79, 80, 80, 85, 98, 102, 102, 114, 124, 125, 127, 128, 130, 131, 131, 131, 137, 137, 151 (×2), 154, 157, 158, 172, 172, 177, 186, 186, 190, 208, 208, 216, 217, 219, 243, 244, 258, 283, 344, 348, 349, 364, 364, 364 and 381 cm⁻¹. The whole spectrum's top is 783 cm⁻¹.", "On the zone's boundary, where a wave doubles the cell, the lowest mode at each point is 1022i cm⁻¹ at q = (1/2, 1/2, 0), 968i cm⁻¹ at q = (0, 0, 1) and 50 cm⁻¹ at q = (1/2, 0, 1/2).", "With every imaginary mode, which is 9.3% of all, taken as a real one of the same size, the sums over the zone give a mean frequency of 191 cm⁻¹, a zero-point energy of 35.5 meV per atom, and at 298 K an entropy of 33.3 and a heat capacity of 22.8 J/(K·mol of atoms).", "The remaining notes are on the crystal's structure and ground state.", "Calculated moments can open a gap as narrow as this crystal's in one that is really a metal, as r²SCAN's do in TaSe₂, though a real gap may also be wider."]}, "run_times": {"this_property": ["r²SCAN single point, 77 runs (spin-polarised): from 78 s (36 atoms, 64 k-points) to 14 min (72 atoms, 32 k-points) on 16 vCPUs (AMD EPYC), summing to 9.7 h.", "phonopy, phonon spectrum and thermal properties from given force constants (18 atoms): 2 s on 4 vCPUs (Intel Xeon).", "Together these used 156 vCPU-hours."]}}